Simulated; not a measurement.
{"formula": "MgInGaS4", "space_group": "I-4", "property": "elastic stiffness", "method": {"name": "r²SCAN, from the stresses under strains of about 1% with the atoms relaxed, at 0 K", "program": "dft", "known_error": "In our tests of r²SCAN on semiconductors and insulators without moments, the bulk modulus was typically 6% from the measured one (167 crystals), and the shear modulus 4%, mostly too high (57)."}, "notes": ["The constants are the independent ones, in Voigt's notation, with x along a and y in the plane of a and b.", "The first three moduli are a polycrystal's, as Hill's means of Reuss's and Voigt's bounds, and they give the sound speeds and the Debye temperature. The hydrostatic bulk modulus is a single crystal's, in the limit of zero pressure. The minimum conductivity is Cahill's estimate of what vibrations alone would carry in the same solid fully disordered, at high temperature, and isn't the crystal's.", "An elastically stable crystal can still have unstable vibrations.", "The remaining notes are on the crystal's structure and ground state.", "The gap in r²SCAN is typically 20 to 30% too narrow, by our tests."], "values": {"bulk_modulus_GPa": 38.6, "shear_modulus_GPa": 20.7, "young_modulus_GPa": 52.6, "poisson_ratio": 0.27, "elastically_stable": true, "elastic_constants_GPa": {"C11": 53.3, "C12": 31.9, "C13": 30.0, "C33": 56.8, "C44": 29.6, "C66": 31.9, "C16": 3.2}, "density_g_per_cm3": 3.39, "hydrostatic_bulk_modulus_GPa": 38.6, "bulk_modulus_bounds_GPa": [38.6, 38.6], "shear_modulus_bounds_GPa": [18.4, 23.0], "universal_anisotropy_index": 1.3, "bulk_over_shear_modulus": 1.87, "young_moduli_along_x_y_z_GPa": [29.9, 29.9, 35.7], "linear_compressibilities_along_x_y_z_per_TPa": [8.82, 8.82, 8.29], "longitudinal_sound_speed_km_per_s": 4.42, "transverse_sound_speed_km_per_s": 2.47, "mean_sound_speed_km_per_s": 2.75, "debye_temperature_K": 285, "minimum_lattice_thermal_conductivity_W_per_m_K": 0.63}, "structure": {"cell": {"a": 5.486, "c": 10.979}, "sites": [["Mg", "2a", 0, 0, 0], ["In", "2c", 0, 0.5, 0.25], ["Ga", "2b", 0, 0, 0.5], ["S", "8g", 0.2222, 0.251, 0.6242]], "relaxed_in": "r²SCAN", "starting_structure": "a calculated one, made by putting other elements into a structure from the Materials Project or the Crystallography Open Database and relaxing it with the learned potential PET-OMat"}, "ground_state": {"method": "r²SCAN", "program": "dft", "energy_above_hull_meV_per_atom": 28, "magnetic_order": "none"}, "run_times": {"this_property": ["r²SCAN relaxation in a fixed cell for the elastic constants, 4 runs (7 atoms, 128 k-points, 5 steps): 11 to 17 s each on 16 vCPUs (AMD EPYC), summing to 59 s.", "r²SCAN relaxation in a fixed cell for the elastic constants (7 atoms, 128 k-points, 3 steps): 13 s on 4 vCPUs (AMD EPYC).", "Together these used 17 vCPU-minutes."]}}